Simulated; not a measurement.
{"step": "Si• + H₂ → Si–H + H", "site": "a dangling bond on Si, backed by three Si (a centre of the Pb family)", "place": "0.8 Å into the Si from interface 2, Si(110) under SiO₂", "stack": "SiO₂ on Si(110)", "series": ["the step X• + H₂ → X–H + H (X is the site's own atom), at the dangling bonds in a stack of SiO₂ on Si(110)", "X• + H₂ → X–H + H (X is the site's own atom), at the dangling bond that H125 leaves in a stack of SiO₂ on Si(110), and in stacks of the same bonding, by the channel's share of Ge"], "model": "The clean cell has 231 atoms and is 10.9 × 11.5 Å in the plane. It repeats 19 Å of Si and 12 Å of amorphous SiO₂, with no vacuum. In the plane the Si has r²SCAN's lattice constant (a = 5.444 Å). The film is one small, fully bonded network of about 2.3 g/cm³, which stands in for the glass. The channel's atoms with one, two and three bonds to O number 10, 1 and 0 at interface 1, and 10, 0 and 0 at interface 2. The cell is one of 48 networks that were annealed by switching bonds under a model of springs, with six H atoms on chosen sorts of site. The learned potential PET-MAD relaxed the lowest, and r²SCAN chose among eight for a low energy, a clean gap, a small field in the channel and a usual density. The cell was aged until 47 anneals and pushes with PET-MAD proposed nothing that r²SCAN put 0.01 eV lower. r²SCAN then relaxed its atoms and its period. A real interface has many local structures, and this is only one.", "method": "Plane-wave PAW DFT in our DFT code, with waves that fade out about a cutoff of 510 eV and end at 561, the one k-point (¼, ¼, ¼) and 0.01 eV of Gaussian smearing. A model of springs sketched routes for this step, with its possible partners and the sides from which they meet. A learned potential followed those, and proposed 3 routes. The meta-GGA r²SCAN took a single point at each one's top, and relaxed the ends of each, with all atoms free in a fixed lattice. It ran a climbing-image nudged elastic band of five inner images on 2 of them, and the one with about the lowest top is given, with a preference for the named bonds and for low ends. The screened hybrid HSE06 then relaxed that route's ends and band again. The values in the double range-separated hybrid HISS and the long-range corrected hybrid LC-ωPBE are single points on HSE06's structures. The values in r²SCAN+rVV10 and the GGA RPBE are single points on r²SCAN's structures. The periodic images of each stage's fitted dipole are removed by this study's own model of layered dielectrics. Every functional's start, top and end were solved with a search for lower electronic states. This is one step at one site of one model, and another mechanism can be lower. The energies have no vibrations, tunnelling or temperature.", "known_errors": "Against 10 measured activation energies of H₂'s reaction with dangling bonds and of the H's loss, with zero-point terms, HSE06 was 0.35 eV off on average (16% of their size). That missed our marks, but beat predicting no change between like cases. The others' mean misses were: HISS 0.36 eV (17%), r²SCAN 0.39 eV (18%). At the Si and Ge of a channel, its barriers counted from H₂ in the gas were on average 0.33 eV too low (21%), and its energies to free an H atom 0.48 eV too high (18%). Some of the measured barriers count from H₂ dissolved in the oxide, which could move that first error by 0.1 eV (6%) either way. Those are all in Si, SiGe, SiC or SiO₂, and no other material's, passivant's or step's energy was checked. In 162 cases drawn at random, a wider search from another seed found a top over 0.1 eV lower in r²SCAN for 11, by up to 1.05 eV (65% of its barrier). In 124 cases, VASP's r²SCAN barrier on the same structures differed by 0.01 eV on average (0.9%). A site alone was relaxed once from the clean stack's structure, with no search for lower forms. ", "notes": ["In HSE06 and r²SCAN the H that is given off ends bonded to Si7, and not as a free atom."], "conventions": "The reaction energy is the end's less the start's. Each is this route's own local minimum, with the reactants or the products side by side, and their lowest form can lie well under it. Atoms keep their numbers in the clean stack, but for added ones and the site's own H, which follow those, and z runs across the layers. Each near atom is given in one periodic image, so a bond may cross the cell's edge. An IAO charge is an atom's charge in our DFT code's intrinsic atomic orbitals.", "bonds_in_HSE06": {"broken": ["H232–H233"], "formed": ["Si2–H232", "Si7–H233"]}, "barrier_eV": {"HSE06": 1.01, "HISS": 1.19, "LC-ωPBE": 1.27, "r²SCAN": 0.98, "r²SCAN+rVV10": 1.0, "RPBE": 0.9}, "reverse_barrier_eV": {"HSE06": 0.35, "HISS": 0.44, "LC-ωPBE": 0.51, "r²SCAN": 0.31, "r²SCAN+rVV10": 0.3, "RPBE": 0.26}, "reaction_energy_eV": {"HSE06": 0.66, "HISS": 0.75, "LC-ωPBE": 0.76, "r²SCAN": 0.67, "r²SCAN+rVV10": 0.7, "RPBE": 0.64}, "eV over the neutral dangling bond alone and H₂ in the gas": {"start": {"HSE06": 0.23, "HISS": 0.2, "LC-ωPBE": 0.24, "r²SCAN": 0.15, "r²SCAN+rVV10": 0.05, "RPBE": 0.46}, "top": {"HSE06": 1.24, "HISS": 1.38, "LC-ωPBE": 1.51, "r²SCAN": 1.14, "r²SCAN+rVV10": 1.05, "RPBE": 1.36}, "end": {"HSE06": 0.89, "HISS": 0.94, "LC-ωPBE": 1.0, "r²SCAN": 0.83, "r²SCAN+rVV10": 0.74, "RPBE": 1.1}}, "eV over the neutral passivated site alone and a free H atom": {"start": {"HSE06": -1.0, "HISS": -0.96, "LC-ωPBE": -0.85, "r²SCAN": -1.19, "r²SCAN+rVV10": -1.26, "RPBE": -1.02}, "top": {"HSE06": 0.01, "HISS": 0.23, "LC-ωPBE": 0.43, "r²SCAN": -0.21, "r²SCAN+rVV10": -0.26, "RPBE": -0.12}, "end": {"HSE06": -0.34, "HISS": -0.21, "LC-ωPBE": -0.08, "r²SCAN": -0.51, "r²SCAN+rVV10": -0.57, "RPBE": -0.38}}, "reaction_energy_between_the_separated_parts_eV": {"HSE06": 1.23, "HISS": 1.15, "LC-ωPBE": 1.08, "r²SCAN": 1.34, "r²SCAN+rVV10": 1.31, "RPBE": 1.48}, "agreement_of_the_functionals": {"spread_of_the_barrier": "0.37 eV, or 37% of HSE06's barrier", "all_give_the_reaction_energy_one_sign": true}, "paths": {"HSE06": {"distance_along_it_angstrom": [0.0, 0.86, 1.82, 2.74, 3.78, 4.51, 5.35], "uncorrected_energy_eV": [0.0, 0.08, 0.23, 0.39, 0.57, 1.01, 0.66], "lengths_angstrom": {"Si2–H232": [3.74, 3.16, 2.6, 2.3, 2.13, 1.62, 1.49], "Si7–H233": [4.21, 3.78, 3.34, 2.87, 2.34, 1.78, 1.53], "H232–H233": [0.74, 0.74, 0.74, 0.75, 0.76, 1.14, 2.04]}}, "r²SCAN": {"distance_along_it_angstrom": [0.0, 0.92, 1.77, 2.66, 3.56, 4.39, 5.23], "uncorrected_energy_eV": [0.0, 0.09, 0.23, 0.39, 0.58, 0.98, 0.67], "lengths_angstrom": {"Si2–H232": [3.68, 3.07, 2.59, 2.26, 2.13, 1.63, 1.49], "Si7–H233": [4.18, 3.73, 3.34, 2.9, 2.4, 1.75, 1.53], "H232–H233": [0.74, 0.74, 0.74, 0.75, 0.76, 1.11, 2.03]}}}, "hydrogen's_vibrations_in_r²SCAN": {"moving_atoms_with_all_others_held": ["H232", "H233"], "harmonic_modes_per_cm": {"start": [256, 315, 344, 380, 465, 4460], "top": ["1035i", 614, 642, 812, 1080, 1459], "end": [609, 652, 686, 823, 1858, 2161], "H₂ in the gas": [4437]}, "zero_point_energy_to_add_eV": {"barrier": {"H": -0.1, "D": -0.071}, "top_over_H₂_in_the_gas": {"H": 0.01, "D": 0.01}, "reverse_barrier": {"H": -0.135, "D": -0.096}, "reaction_energy": {"H": 0.035, "D": 0.025}}}, "rates": {"about": "Estimates as (kT/h) exp(−barrier/kT), with any zero-point term above, and with no entropy or tunnelling. They are for atoms that already lie as at that end, so the supply of a reactant isn't in them. A barrier under 0.15 eV has none, nor has a path with no top between its ends, or an end that is held or that lies over a dip. The isotope ratio is from the harmonic partition functions of the modes above. An error of 0.1 eV is a factor of 18 at 125 °C, and of 6 at 400 °C.", "forward at 125 °C": {"log10_per_second": {"HSE06": 1.4, "HISS": -0.9, "LC-ωPBE": -1.9, "r²SCAN": 1.8, "r²SCAN+rVV10": 1.5, "RPBE": 2.8}, "spread_in_decades": 4.7, "rate_over_that_with_D_for_every_moving_H": 4.3}, "forward at 400 °C": {"log10_per_second": {"HSE06": 6.3, "HISS": 5.0, "LC-ωPBE": 4.4, "r²SCAN": 6.6, "r²SCAN+rVV10": 6.4, "RPBE": 7.2}, "spread_in_decades": 2.8, "rate_over_that_with_D_for_every_moving_H": 2.8}, "reverse at 125 °C": {"log10_per_second": {"HSE06": 10.2, "HISS": 9.1, "LC-ωPBE": 8.2, "r²SCAN": 10.7, "r²SCAN+rVV10": 10.8}, "spread_in_decades": 2.6, "rate_over_that_with_D_for_every_moving_H": 3.3}, "reverse at 400 °C": {"log10_per_second": {"HSE06": 11.5, "HISS": 10.9, "LC-ωPBE": 10.3, "r²SCAN": 11.8, "r²SCAN+rVV10": 11.9}, "spread_in_decades": 1.6, "rate_over_that_with_D_for_every_moving_H": 2.1}}, "electrons_in_HSE06": {"gap of Si, eV": 1.13, "start": {"iao_charges": {"H232": -0.01, "H233": 0.0, "Si2": -0.13}, "hirshfeld_spins": {"Si2": 0.53}, "localised orbitals over the valence edge of Si": [{"eV": -0.01, "spin": "up", "filling": 1.0, "largest_shares": {"Si2": 0.34}}, {"eV": 1.41, "spin": "down", "filling": 0.0, "largest_shares": {"Si2": 0.32}}]}, "top": {"iao_charges": {"H232": -0.02, "H233": -0.04, "Si2": -0.04}, "hirshfeld_spins": {"H233": 0.16, "Si2": 0.16, "Si7": 0.1, "Si9": 0.07}, "localised orbitals over the valence edge of Si": [{"eV": 0.01, "spin": "up", "filling": 1.0, "largest_shares": {"H233": 0.12, "Si9": 0.09, "Si2": 0.08, "Si7": 0.07}}, {"eV": 0.96, "spin": "down", "filling": 0.0, "largest_shares": {"H233": 0.17, "Si2": 0.1, "H232": 0.07, "Si9": 0.06}}]}, "end": {"iao_charges": {"H232": -0.06, "H233": -0.13, "Si2": -0.02}, "hirshfeld_spins": {"Si9": 0.22, "Si7": 0.13, "Si1": 0.1, "H233": 0.09}, "localised orbitals over the valence edge of Si": [{"eV": 0.85, "spin": "down", "filling": 0.0, "largest_shares": {"Si9": 0.19, "H233": 0.1, "Si7": 0.1, "Si1": 0.09}}]}}, "ends_in_HSE06": {"start": [{"atom": "H232", "bonds_angstrom": {"H233": 0.74}}, {"atom": "H233", "bonds_angstrom": {"H232": 0.74}}, {"atom": "Si2", "bonds_angstrom": {"Si24": 2.293, "Si5": 2.328, "Si10": 2.329}, "bond_angles_degrees": [113.7, 114.2, 115.4]}], "end": [{"atom": "H232", "bonds_angstrom": {"Si2": 1.485}}, {"atom": "H233", "bonds_angstrom": {"Si7": 1.534}}, {"atom": "Si2", "bonds_angstrom": {"H232": 1.485, "Si24": 2.316, "Si10": 2.339, "Si5": 2.346}, "bond_angles_degrees": [103.8, 105.2, 108.5, 112.4, 112.7, 113.5]}]}, "near_atoms_in_HSE06_angstrom": {"start": {"H233": [0.38, -0.34, -3.17], "H232": [0.23, -0.42, -2.45], "Si7": [-1.31, 1.46, 0.25], "O174": [-0.26, 1.6, -1.03], "Si2": [2.55, -0.47, 0.48], "O173": [-0.03, -2.38, -0.79], "Si18": [-0.11, 1.45, 2.26], "Si1": [-2.65, -0.49, 0.08], "Si24": [1.21, -0.48, 2.33], "Si3": [-1.26, -2.39, 0.32], "Si14": [-0.13, -2.39, 2.34], "Si144": [0.72, 2.59, -1.86], "O217": [1.89, 1.77, -2.62], "Si135": [0.75, -3.38, -1.79], "O195": [-1.91, -1.85, -2.99], "Si10": [3.77, 1.49, 0.19], "O218": [1.91, -2.65, -2.63], "O185": [3.26, -0.48, -2.77], "Si5": [3.75, -2.45, 0.19], "Si153": [3.36, 1.11, -2.71], "O198": [4.26, 1.52, -1.41], "Si145": [3.4, -2.08, -2.71], "O231": [4.27, -2.49, -1.4], "O230": [-0.07, -0.21, -5.47], "O162": [-0.81, -2.75, -5.19], "Si131": [-0.47, 1.27, -6.0], "Si158": [-0.18, -1.65, -6.19]}, "top, those over 0.1 Å from the start": {"H233": [0.0, 0.0, 0.0], "H232": [1.06, -0.27, -0.32], "Si7": [-1.18, 1.32, 0.16], "O174": [-0.44, 1.82, -1.25], "Si2": [2.45, -0.46, 0.48], "O173": [-0.08, -2.47, -0.8], "Si24": [1.24, -0.48, 2.44], "Si144": [0.71, 2.71, -1.93]}, "end, those over 0.1 Å from the start": {"H233": [-0.21, -0.06, 0.16], "H232": [1.58, -0.43, -0.74], "Si7": [-1.09, 1.19, 0.16], "O174": [-0.44, 1.82, -1.23], "Si1": [-2.77, -0.55, 0.08], "Si144": [0.72, 2.69, -1.92]}}, "other_routes_in_r²SCAN": ["Its top lies 0.21 eV over the given one's."], "run_times": ["r²SCAN relaxation in our DFT code (231 atoms): 48 s on 16 vCPUs (AMD EPYC).", "r²SCAN single point with a search for lower states in our DFT code, 5 runs (230 to 232 atoms): 91 to 271 s each on 16 vCPUs (AMD EPYC, Intel Xeon).", "sketches of the reaction's routes from a model of springs: 3 s on 2 vCPUs (Intel Xeon).", "searches for saddles and their ends with a learned potential, and not DFT (232 atoms): 65 s on one shared H100.", "r²SCAN single point in our DFT code, 3 runs (232 atoms): 58 to 88 s each on 16 vCPUs (AMD EPYC, Intel Xeon 6975P-C).", "r²SCAN relaxation of a reaction's end in our DFT code, 7 runs (230 to 232 atoms): 99 to 1,062 s each on 16 vCPUs (AMD EPYC, AMD EPYC 9755, Intel Xeon, Intel Xeon 6975P-C).", "r²SCAN elastic band in our DFT code, 2 runs (232 atoms): 1,312 to 1,595 s each on 16 vCPUs (AMD EPYC).", "HSE06 relaxation in our DFT code (231 atoms): 241 s on 16 vCPUs (AMD EPYC).", "HSE06 single point with a search for lower states in our DFT code, 5 runs (230 to 232 atoms): 29 to 36 s each on one H100.", "HSE06 relaxation of a reaction's end in our DFT code, 2 runs (232 atoms): 573 to 755 s each on 16 vCPUs (Intel Xeon).", "HSE06 elastic band in our DFT code (232 atoms): 4,277 s on 32 vCPUs (AMD EPYC).", "HSE06 relaxation of a reaction's end in our DFT code (230 atoms): 21 s on one H100.", "HISS single point with a search for lower states in our DFT code, 5 runs (230 to 232 atoms): 43 to 59 s each on one H100.", "RPBE single point with a search for lower states in our DFT code, 5 runs (230 to 232 atoms): 56 to 371 s each on 16 vCPUs (AMD EPYC, Intel Xeon).", "r²SCAN+rVV10 single point with a search for lower states in our DFT code, 5 runs (230 to 232 atoms): 77 to 372 s each on 16 vCPUs (AMD EPYC, AMD EPYC 9755, Intel Xeon).", "LC-ωPBE single point with a search for lower states in our DFT code, 5 runs (230 to 232 atoms): 68 to 87 s each on one H100.", "r²SCAN displacements of hydrogen in our DFT code, 3 runs (232 atoms): 471 to 1,135 s each on 16 vCPUs (AMD EPYC, Intel Xeon)."]}